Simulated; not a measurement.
{"formula": "ZrNiZn2", "space_group": "Cmcm", "property": "relaxed structure and formation energy", "method": {"name": "r²SCAN", "program": "dft", "known_error": "On alloys and other crystals with few anions or none in our tests, it missed measured formation enthalpies by 0.05 eV per atom and volumes by 1.5% on average. Its competing phases and elements may have used any of our builds. Put on one zero, their energies agreed within 0.13 meV per atom in nine of ten, but about one magnetic run in fifty ended in another state."}, "notes": ["A learned potential took the relaxation's first steps, and DFT finished it. No distortion of lower symmetry was looked for, except any that an order of spins or orbitals brings, so the crystal may be unstable against one.", "The hull is built from a list of measured and predicted phases of these elements, in the same method. Most of those were relaxed by a learned potential and then loosely by DFT, which in a few left the potential's cell as it was.", "In our tests the cohesive energies of 22 transition metals missed by 0.4 eV per atom on average, and a compound carries its elements' errors in proportion.", "The states at the Fermi level are averaged over about 0.1 eV.", "The formation energy is relative to ω-Zr (lower in r²SCAN than its usual form), ferromagnetic fcc Ni and hcp Zn.", "Our list of phases has no other structure of this formula, so none was compared."], "values": {"formation_energy_eV_per_atom": -0.363, "energy_above_hull_meV_per_atom": 23, "cohesive_energy_eV_per_atom": 3.68, "band_gap_eV": 0.0, "states_at_fermi_level_per_eV_per_atom": 0.6, "unenhanced_sommerfeld_coefficient_mJ_per_K2_per_mol_of_atoms": 1.41, "density_g_per_cm3": 7.75, "volume_Å3_per_atom": 15.03, "magnetic_order": "none", "dimensions_of_bonding": 3, "is_polar": false, "nearest_neighbours_Å": {"Ni–Zn": 2.43, "Zr–Ni": 2.58}, "neighbours": {"Zr": "3 Ni (1 at 2.58 and 2 at 2.75 Å), 10 Zn (2 at 2.91, 4 at 2.93 and 4 at 3.04 Å) and 2 Zr at 3.60 Å", "Ni": "6 Zn (2 at 2.43 and 4 at 2.50 Å) and 3 Zr (1 at 2.58 and 2 at 2.75 Å)", "Zn": "3 Ni (1 at 2.43 and 2 at 2.50 Å), 4 Zn (1 at 2.57, 1 at 2.62 and 2 at 2.93 Å) and 5 Zr (1 at 2.91, 2 at 2.93 and 2 at 3.04 Å)"}, "shortest_distances_of_other_pairs_Å": {"Ni–Ni": 3.96}, "lowest_mixture_of_other_formulas": [{"formula": "Zr2Ni2Zn3", "space_group": "C2/m", "share_of_atoms": 0.438, "formation_energy_eV_per_atom": -0.417, "structure_is_by_analogy": true}, {"formula": "ZrNi2Zn3", "space_group": "P6/mmm", "share_of_atoms": 0.375, "formation_energy_eV_per_atom": -0.357, "structure_is_from": "Alexandria"}, {"formula": "ZrZn2", "space_group": "Fd-3m", "share_of_atoms": 0.188, "formation_energy_eV_per_atom": -0.374, "structure_is_from": "the Materials Project"}], "energy_above_that_mixture_meV_per_atom": 23}, "structure": {"cell": {"a": 4.006, "b": 8.93, "c": 6.722}, "sites": [["Zr", "4c", 0, 0.0715, 0.25], ["Ni", "4c", 0, 0.7831, 0.25], ["Zn", "8f", 0, 0.3624, 0.0548]], "relaxed_in": "r²SCAN", "before_relaxation": {"source": "a calculated one from the Alexandria database", "space_group": "Cmcm", "cell": {"a": 4.028, "b": 9.007, "c": 6.85}, "sites": [["Zr", "4c", 0, 0.0716, 0.25], ["Ni", "4c", 0, 0.7816, 0.25], ["Zn", "8f", 0, 0.3628, 0.0548]]}}, "notes_on_the_results": {"notes": ["The relaxed crystal is itself among the listed phases, one from Alexandria.", "No lower state came from starting with parallel or opposed spins."]}, "run_times": {"relaxation_and_ground_state": ["The learned potential PET-OMat, first guess at the structure, which DFT may not use (8 atoms): 7 s on 4 vCPUs (Intel Xeon).", "r²SCAN single point, 8 runs (8 atoms): from 8 s (288 k-points, light settings) to 23 s (800 k-points) on 4 vCPUs (AMD EPYC), summing to 2.0 min.", "r²SCAN single point, 4 runs (16 atoms, spin-polarised, light settings): from 12 s (144 k-points) to 27 s (192 k-points) on 16 vCPUs (AMD EPYC), summing to 68 s.", "r²SCAN relaxation, 2 runs (8 atoms): 8 s (400 k-points, 6 steps) and 15 s (800 k-points, 4 steps) on 16 vCPUs (AMD EPYC).", "r²SCAN single point with band energies (8 atoms, 400 k-points, bands at 295 k-points): 10 s on 16 vCPUs (AMD EPYC).", "Together these used 35 vCPU-minutes."]}}